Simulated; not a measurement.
{"material": "amorphous Si₈₈H₁₂ at 2.167 g/cm³", "nominal_atomic_percent": {"H": 12.0, "Si": 88.0}, "how_its_cells_were_made": "Learned potentials (NEPs) cooled 6 melts of about 109 atoms (starting temperature 2000 to 2300 K) at 19 to 320 K/ps, at the stated density. Of several coolings of each, the amorphous one of lowest energy was annealed by the learned potential PET-MAD. The amorphous ones were 5 from NEP89 and 1 from the NEP fitted to PBEsol. VASP, in r²SCAN+rVV10 without spin, then relaxed each glass's atoms at 0 K. Springs hindered gas molecules from forming while it was hot. The density is an input. So fast a quench leaves far more dangling bonds than a real film has, and the composition may really crystallise or unmix.", "cell": "Number 4 of 6. One cell's values scatter about the glass's.", "atoms_in_the_cell": {"H": 12, "Si": 94}, "structure": {"method": "A learned potential's quench, last relaxed in r²SCAN+rVV10 by our DFT code.", "cubic_cell_side_angstrom": 12.667, "positions_angstrom": {"H": [[6.19, 4.9, 4.12], [1.71, 2.34, 5.93], [4.35, 2.82, 6.37], [3.2, 12.38, 6.08], [3.46, 11.22, 1.25], [2.41, 10.59, 3.39], [2.77, 3.6, 5.0], [7.11, 10.72, 3.02], [6.71, 0.44, 3.32], [5.03, 10.82, 4.47], [6.85, 0.93, 5.5], [2.71, 8.4, 3.34]], "Si": [[12.0, 11.56, 0.02], [5.58, 9.81, 5.42], [11.52, 6.15, 10.45], [5.45, 5.85, 10.36], [10.81, 12.34, 4.92], [10.6, 8.24, 10.56], [11.3, 1.84, 5.5], [0.94, 0.92, 3.29], [0.15, 0.83, 1.06], [0.73, 6.24, 5.37], [9.6, 8.85, 8.59], [2.7, 11.88, 11.0], [11.85, 6.3, 0.08], [0.47, 11.19, 7.34], [2.14, 4.01, 9.98], [2.47, 4.5, 12.25], [12.36, 10.69, 5.18], [6.8, 11.02, 11.87], [2.99, 0.61, 9.17], [11.82, 1.68, 9.99], [8.8, 8.21, 3.91], [2.75, 11.78, 7.38], [10.96, 3.11, 3.54], [6.38, 6.29, 1.1], [9.71, 11.78, 12.12], [3.47, 5.57, 2.78], [3.6, 12.48, 0.44], [4.06, 10.05, 8.17], [5.69, 6.11, 3.37], [9.78, 5.09, 9.36], [10.26, 9.35, 5.36], [0.23, 7.85, 1.59], [8.53, 9.91, 0.29], [1.04, 11.18, 3.32], [8.23, 11.88, 10.17], [7.55, 3.27, 1.96], [10.26, 11.37, 2.86], [9.82, 11.13, 8.6], [3.65, 3.61, 1.38], [9.58, 6.06, 0.64], [6.05, 2.21, 11.46], [10.96, 7.92, 7.01], [8.65, 4.37, 6.06], [11.88, 12.1, 9.15], [8.37, 10.05, 2.59], [7.83, 0.6, 6.57], [9.25, 11.39, 6.33], [5.11, 1.69, 9.27], [1.88, 7.93, 6.47], [2.56, 1.5, 1.71], [5.79, 3.99, 0.53], [9.42, 2.31, 6.89], [5.88, 0.3, 0.16], [9.34, 0.27, 1.4], [6.81, 4.81, 7.41], [9.75, 6.34, 2.97], [10.33, 5.63, 7.14], [0.37, 4.41, 0.56], [12.09, 6.49, 3.37], [1.22, 2.13, 8.99], [0.27, 8.92, 7.92], [8.21, 2.83, 10.85], [8.72, 7.79, 11.95], [0.51, 11.11, 10.81], [0.2, 4.31, 2.91], [0.57, 5.49, 9.08], [9.14, 3.72, 0.24], [2.38, 6.76, 8.41], [8.9, 4.29, 3.71], [0.5, 2.55, 6.76], [10.62, 2.17, 1.4], [2.05, 4.68, 4.29], [0.19, 8.88, 10.3], [2.63, 7.65, 2.04], [2.31, 7.86, 10.46], [3.64, 6.46, 11.83], [9.91, 2.74, 9.18], [6.72, 7.84, 10.55], [3.89, 5.03, 8.78], [5.33, 9.28, 11.69], [7.2, 0.95, 2.01], [6.18, 7.07, 6.94], [4.6, 7.86, 0.74], [3.56, 9.81, 10.39], [7.27, 8.62, 8.4], [12.49, 4.8, 6.98], [5.0, 3.38, 7.6], [6.23, 10.61, 7.65], [6.76, 0.12, 8.57], [6.66, 7.83, 4.77], [12.17, 10.17, 1.87], [12.21, 2.46, 12.24], [7.47, 4.76, 9.73], [4.14, 8.37, 6.61]]}}, "density": {"method": "It's an input.", "g_per_cm3": 2.17}, "pressure": {"method": "The static pressure at that density, in r²SCAN+rVV10 by our DFT code.", "known_error": "It was within 1.5 GPa of VASP's in 19 films. It depends on the quench, and isn't a prediction of a deposited film's stress.", "gpa": 1.3}, "thermal_conductivity": {"method": "Calculated by the harmonic theory of Allen and Feldman, in r²SCAN+rVV10 without spin, by our plane-wave PAW DFT code. That relaxed the cell's atoms again at its volume, to 0.003 eV/Å, and found its force constants by perturbation theory, at 500 eV and the k-point (¼, ¼, ¼). They were interpolated to 4×4×4 wavevectors. The long-ranged forces of the Born charges are left out in this cell, where the filled and empty levels at that k-point, which may be a defect's, lie within 0.5 eV, and the levels there are smeared by 0.05 eV. A mode's diffusivity sums its couplings to the others by the heat flux, and we gave that sum's delta function a Gaussian's standard deviation of 1.1 meV, which is four spacings of the lower half of the modes. The modes have Bose–Einstein statistics, and the structure is frozen at every temperature. Anharmonicity, the long free paths of sound waves, any electrons' heat and a film's interfaces are left out.", "known_error": "It failed its check, and can read far too low. For 17 films of silicon nitride, silicon and carbon at room temperature, it gave a median 0.7 of the measured value, and 0.4 to 1.0 for eight in ten. It told them apart no better than one constant does. Hydrogenated silicon came out at a third of the measured value, and a bulk diamond-like carbon at under a tenth. Three carbon films read 0.8 to 1.5 at room temperature, and 0.4 to 0.9 at 100 K.", "cautions": ["Some of these results are doubtful; see the notes after them."], "at_300_k_w_per_m_k": 0.589, "along_x_y_and_z_at_300_k_w_per_m_k": [0.663, 0.583, 0.523], "by_temperature_w_per_m_k": {"100 K": 0.363, "150 K": 0.467, "200 K": 0.529, "250 K": 0.566, "300 K": 0.589, "400 K": 0.616, "500 K": 0.629, "600 K": 0.637}, "notes_on_the_results": {"cautions": ["In this cell, halving or doubling the Gaussian changes the value at 100 K by 13%."]}}, "run_times": ["r²SCAN+rVV10 relaxation, perturbation theory and Allen–Feldman sums in our DFT code (106 atoms): 1,475 s on 16 vCPUs (AMD EPYC)."]}